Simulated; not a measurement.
{"formula": "SrLa2Se4", "space_group": "Pnma", "property": "refractive index and optical absorption", "method": {"name": "r²SCAN+rVV10 by independent particles, moved to HSE06's gap, without excitons, local fields, phonons or spin–orbit coupling", "program": "dft", "known_error": "In our tests on 54 crystals with direct gaps over 1.2 eV, it missed the refractive index measured below the gap by 3% on average, while Abbe numbers were about a quarter too high, and absorption near the edge was often only half the measured."}, "notes": ["r²SCAN+rVV10 misplaces the f levels of La, so the transitions from or to them are unreliable.", "The onsets share the error of HSE06's gap. In our tests on 150 semiconductors to which it gave 1 to 4 eV, HSE06 missed the measured gap by 0.3 eV on average, and was up to about 1 eV too narrow in ionic ones.", "The remaining notes are on the crystal's structure and ground state.", "The gap in r²SCAN+rVV10 is typically 20 to 30% too narrow, by our tests."], "caution": "Some of these results are doubtful; see the notes after them.", "structure": {"cell": {"a": 12.25, "b": 4.391, "c": 15.452}, "sites": [["Sr", "4c", 0.2348, 0.25, 0.1583], ["La", "4c", 0.393, 0.25, 0.3993], ["La", "4c", 0.4384, 0.25, 0.8915], ["Se", "4c", 0.1577, 0.25, 0.5111], ["Se", "4c", 0.2283, 0.25, 0.8039], ["Se", "4c", 0.4361, 0.25, 0.5893], ["Se", "4c", 0.4902, 0.25, 0.2168]], "relaxed_in": "r²SCAN+rVV10", "starting_structure": "a guess, made by putting other elements into another crystal's structure, and relaxing or resizing it with learned potentials"}, "values": {"refractive_index_at_long_wavelengths": 2.53, "electronic_permittivity": 6.41, "refractive_index_at_589_nm": 2.75, "refractive_index_at_589_nm_by_polarisation": {"along a": 2.76, "along b": 2.73, "along c": 2.74}, "birefringence_at_long_wavelengths": 0.006, "birefringence_at_589_nm": 0.026, "abbe_number": null, "onset_of_direct_absorption_at_1_per_μm_eV": 2.78, "onset_above_band_gap_eV": 0.56, "onset_of_direct_absorption_at_10_per_μm_eV": 3.15, "direct_absorption_at_589_nm_per_μm": 0, "efficiency_of_an_ideal_solar_cell_0.5_μm_thick_by_direct_absorption_percent": 6.6}, "ground_state": {"method": "r²SCAN+rVV10", "program": "dft", "energy_above_hull_meV_per_atom": 55, "magnetic_order": "none"}, "notes_on_the_results": {"notes": ["Every transition is moved up by 0.38 eV, which makes the least direct gap 2.22 eV, as in HSE06. That is also its band gap.", "The transition across r²SCAN+rVV10's least direct gap, at Γ, is forbidden or nearly so: its Kane energy 2|p|²/m is under 0.01 eV. The first transition at that point whose mean Kane energy is 1 eV or more lies 0.86 eV higher.", "Direct absorption that is under 1 per μm, but can still matter in a thick piece, begins at the least direct gap of 2.22 eV.", "Some polarisation reaches 1 per μm at 2.72 eV, and at 2.88 eV all of them do, a spread of 0.16 eV. By axis, it is first reached at 2.72 eV along a, 2.88 eV along b and 2.81 eV along c.", "Up to 9 eV, the mean ε₂, smoothed by 0.1 eV, has peaks of 8.1 at 4.2 eV and 9.4 at 6.5 eV.", "The mean index rises by 0.2207 from 656 to 486 nm, for an Abbe number of 7.9, which doesn't count, since the crystal absorbs at or near those wavelengths.", "Sunlight (AM1.5G) offers 10.2 mA/cm² above the band gap of 2.22 eV, of which a film 500 nm thick on a mirror, with no reflection at its front, absorbs 3.8. With only the radiative loss of a perfect absorber with that gap, a film's efficiency would be 6.6%.", "Spin–orbit coupling, which is left out, narrows the band gap by 0.07 eV, and may move the onsets by as much.", "The remaining notes are on the crystal's structure and ground state.", "The crystal lies 55 meV per atom above another structure of this formula, one from the Materials Project in space group I-42d."]}, "run_times": {"this_property": ["HSE06 single point with band energies (28 atoms, 10 k-points, bands at 6 k-points): 55 s on 32 vCPUs (Intel Xeon).", "r²SCAN+rVV10 single point with independent-particle optics (28 atoms, 24 k-points, 454 bands, k·p interpolation between the k-points): 76 s on 16 vCPUs (AMD EPYC).", "r²SCAN+rVV10 single point with independent-particle optics (28 atoms, 24 k-points, 1 k-point for the optics, 168 empty bands): 67 s on 16 vCPUs (Intel Xeon).", "Together these used 67 vCPU-minutes."]}}